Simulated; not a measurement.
{"kind": "the pinning of a ferroelectric domain wall by a point defect", "material": "AlN", "phase": "wurtzite (P6₃mc), whose non-polar parent has flat hexagonal layers. That phase is assumed, and needn't be the stable one, nor switch in practice", "condition": "a bulk crystal strained across its polar axis, by +2% in both directions, with c relaxed, as in a film", "wall": "180° wall on (10-10), the zigzag inversion boundary IDB*", "defect": "Si in place of Al, with a charge of +1", "site": "at (0.333, 0.667, 0) of the non-polar parent's cell", "method": "Plane-wave PAW DFT at 0 K, with no applied field and no zero-point energy, in our DFT code, whose builds are named with the runs below. The main method is r²SCAN+rVV10, on whose forces the structures were relaxed. The periodic cell has 216 sites and two walls, and is 25 Å long. Its vectors are held at the clean cell's, midway through a step. The defect repeats every 9.5 Å along the wall, one to 93 Å², and every energy is for that area. A uniform background balances its charge, with no correction. Its images make a charged sheet, whose field can attract a wall that is more polarisable than a domain. One wall was put at 4 places, 2.7 Å apart. At each, the defect began on its own site, wherever the switching had carried that, and its diffusion wasn't searched. Deep in a domain the defect lies 7.3 Å or more from either wall. Each time DFT relaxed it, the learned potential PET-MAD then relaxed 11 shaken copies, and DFT tried the lowest other forms that it found, and those from the wall's other places, if any. A wall's stated distance leaves out any slide or lean of under a fifth of a step. At its lowest place, the host's moves and any empty site count from a clean cell whose wall lies only about there, which can shift them by 0.1 Å or more. A climbing elastic band joins each place to the next. It began on the clean wall's path, and on another too where PET-MAD found a lower one from other orders of the moving rows. The wall was held flat, so that all the rows of atoms in one plane reverse together, and PET-MAD proposed the band's steps. A wall that moves row by row meets lower barriers. The values in r²SCAN, PBEsol, LDA and HSE06 are single points on the main method's structures, stretched to each one's own lattice, which tend to agree better than separate relaxations would. Our DFT code's energies are on a shifted 2×2×1 k-mesh, at a cutoff of 540 eV (510 in HSE06). Its search for lower electronic states was on for each of those points, which were closed shells, without spin.", "numerical_checks": "For 55 cases in AlN, GaN and ZnO, a cell of 1.5 or 2 times the area, with longer columns, changed 54 bindings by 0.012 eV on average (7% of their mean size, and 0.15 eV at most, though some under 0.04 eV rose by half or more), and one by 0.22 eV, or 46% (GaN's N vacancy with a charge of +3, which took another form in the wider cell). But the barrier through the defect, less the clean wall's, fell in 46 of the 47 that have one, on average by about 100% of its mean size, and in nine enough to change its sign. For three defects in PbTiO₃, at 2.25 times the area, those two changes were 27% and 87%. For six at HfO₂'s Pbca wall, at twice the area, they were 7% and 104%, and for a charged vacancy the second changed sign. At another of HfO₂'s (010) walls three bindings fell by 8 to 38%, most for a charged vacancy that had held the wall partway through a step. So barriers, and such bindings, hold only for the cell that is named. Other walls of fluorites, and the niobates, hadn't been compared so. In 16 cases VASP's bindings on the same structures differed by 4% on average. Three times as many shaken copies changed none of 15 defects in AlN, HfO₂ and PbTiO₃ by over 1 meV, but shakes can miss a lower form altogether. Only fluorites can have had such starts, and the method says if they did. ", "series": ["The 180° wall on (10-10), the zigzag inversion boundary IDB*, in AlN, a bulk crystal strained across its polar axis, by +2% in both directions, with c relaxed, as in a film, with a defect at (0.333, 0.667, 0) of the non-polar parent's cell, in a supercell of 216 sites, changing the defect", "The 180° wall on (10-10), the zigzag inversion boundary IDB*, in AlN, with Si in place of Al, with a charge of +1, at (0.333, 0.667, 0) of the non-polar parent's cell, changing the biaxial strain"], "lab_check": "No measured barrier or binding energy was found, nor any directly measured wall energy, so those are unchecked. The main method met five of six marks on walls' structure and gap, which were set beforehand. At GaN's (10-10) wall one domain's Ga layers lie 7.5 pm along c from the other's N layers, against a measured 8 ± 1 (7% less), and the wall expands by 4.7 pm, against 0 ± 4, which is the miss (1.7% of the planes' spacing; Labat et al., doi:10.1021/acsnano.5b03857). That plane is lower than (11-20), as is seen. The gap there is unchanged within 0.4%, where luminescence suggests a fall of 0.55% (arXiv:1607.04036). That met its mark only barely, so small changes of a gap shouldn't be trusted. In GaN with 31% Sc, the steps between facing columns are 2% larger for the metals, and 15% smaller for N, than those imaged in a film that its authors modelled at that share (arXiv:2312.08645).", "frame": "The wall lies in the xy plane, with the domain A above it and B below, and a step moves it upwards, so that B grows. From the non-polar parent, A's cations are shifted against its anions towards +x, and B's towards −x, and at a 90° wall both towards +z as well. A row is a line of atoms along x.", "meanings": "The binding energy is how far the lowest of the wall's places lies below the defect deep in the domain that it prefers. It's about zero or negative for a defect that repels the wall. The highest climb is the largest rise from any place to a later one as the wall passes, where steps beyond those calculated are taken to have the clean barrier.", "binding_energy_eV": {"r²SCAN+rVV10": 0.078, "r²SCAN": 0.078, "PBEsol": 0.075, "LDA": 0.076, "HSE06": 0.079}, "energy_deep_in_B_less_that_deep_in_A_eV": {"r²SCAN+rVV10": 0.0, "r²SCAN": 0.0, "PBEsol": 0.0, "LDA": 0.0, "HSE06": 0.0}, "clean_wall's_barrier_eV": {"r²SCAN+rVV10": 2.525, "r²SCAN": 2.541, "PBEsol": 2.288, "LDA": 2.367, "HSE06": 2.491}, "barrier_of_the_step_through_the_defect_upwards_and_downwards_eV": {"r²SCAN+rVV10": [3.021, 3.165], "r²SCAN": [3.043, 3.184], "PBEsol": [2.737, 2.878], "LDA": [2.819, 2.966], "HSE06": [3.006, 3.149]}, "highest_climb_to_pass_the_defect_upwards_and_downwards_eV": {"r²SCAN+rVV10": [3.087, 3.165], "r²SCAN": [3.106, 3.184], "PBEsol": [2.803, 2.878], "LDA": [2.89, 2.966], "HSE06": [3.07, 3.149]}, "agreement": "The methods agree on the sign of the defect's binding energy to the wall, and span 5% of the largest value. The methods agree on the sign of the barrier of the step through the defect, as the mean of its two directions, less the clean wall's, and span 11% of the largest value. The methods agree on the sign of the highest climb to pass the defect, in the harder direction, less the clean wall's barrier, and span 10% of the largest value.", "as_the_wall_passes": {"states": ["defect deep in A", "wall 3.7 Å below the defect", "top of band 1", "wall 0.9 Å below the defect", "top of band 2", "wall 1.8 Å above the defect", "top of band 3", "wall 4.6 Å above the defect", "defect deep in B"], "energies_eV": {"r²SCAN+rVV10": [0.0, 0.025, 2.498, 0.065, 3.087, -0.079, 2.544, -0.013, 0.0], "r²SCAN": [0.0, 0.026, 2.515, 0.063, 3.106, -0.079, 2.56, -0.013, 0.0], "PBEsol": [0.0, 0.022, 2.259, 0.065, 2.803, -0.075, 2.302, -0.011, 0.0], "LDA": [0.0, 0.022, 2.337, 0.07, 2.89, -0.076, 2.382, -0.011, 0.0], "HSE06": [0.0, 0.025, 2.464, 0.064, 3.07, -0.079, 2.508, -0.012, 0.0]}}, "in_r²SCAN+rVV10": {"clean_wall_energy_mJ_per_m2": 232, "single_domain": {"lattice_Å": {"a": 3.166, "c": 4.914}, "tensile_stress_GPa": {"a": 9.0, "c": 0.0}, "change_of_polarisation_as_the_wall_passes_by_Berry_phases_µC_per_cm2": 251.0}, "deep_in_A": {"Si in place of Al": {"distances_to_the_nearest_counter_ions_Å": [1.78, 1.79, 1.79, 1.79, 3.05], "Bader_charge": 3.14}, "furthest_move_of_a_host_atom": "N, by 0.13 Å"}, "deep_in_B": {"Si in place of Al": {"distances_to_the_nearest_counter_ions_Å": [1.78, 1.79, 1.79, 1.79, 3.05], "Bader_charge": 3.14}, "furthest_move_of_a_host_atom": "N, by 0.13 Å"}, "at_the_lowest_of_the_wall's_places": {"Si in place of Al": {"distances_to_the_nearest_counter_ions_Å": [1.78, 1.78, 1.78, 1.79, 3.05], "Bader_charge": 3.15}, "furthest_move_of_a_host_atom": "N, by 0.12 Å"}}, "from_the_last_filled_level_to_the_first_empty_one_on_the_k-mesh_deep_in_A_deep_in_B_and_at_the_lowest_place_eV": {"about": "The charged sheet bends the bands across this cell, which can narrow these by 1 eV or more, and in a squat cell its images can widen them. So they're neither the crystal's gap nor a lone defect's level.", "r²SCAN+rVV10": [4.91, 4.91, 4.85], "HSE06": [5.66, 5.66, 5.61], "with_the_walls_and_no_defect": {"r²SCAN+rVV10": 5.14, "HSE06": 5.9}}, "structure_in_r²SCAN+rVV10": {"about": "The atoms within 3.9 Å of the defect at the lowest of the wall's places, in Å from it.", "atoms": ["Si 0.000 0.000 0.000", "N -1.778 0.000 -0.003", "N 0.537 -1.482 0.830", "N 0.537 1.482 0.830", "N 0.545 0.000 -1.710", "Al -2.416 -1.598 0.896", "Al -2.416 1.599 0.896", "N 3.054 0.000 -0.004", "Al -2.437 0.000 -1.857", "Al 2.489 0.000 -1.818", "Al 2.510 1.569 0.880", "Al 2.511 -1.568 0.880", "Al 0.012 -1.600 -2.735", "Al 0.015 -3.169 -0.015", "Al 0.012 1.601 -2.735", "Al 0.014 3.170 -0.015", "Al 0.649 -1.566 2.805", "Al 0.649 1.567 2.805", "N -1.872 -3.164 -0.005", "N -1.872 3.164 -0.005", "N -1.881 -1.582 -2.735", "N -1.881 1.582 -2.735", "N 0.108 0.000 3.687", "N 0.576 3.167 -1.826", "N 0.576 -3.167 -1.826"]}, "run_times": ["r²SCAN+rVV10 relaxation of the unit cell in our DFT code, with starts or steps proposed by the learned potential PET-MAD, and its Berry phases, 2 runs (4 atoms): 26 to 32 s each on 8 vCPUs (AMD EPYC).", "r²SCAN+rVV10 relaxations and elastic bands of a clean wall in our DFT code, with starts or steps proposed by the learned potential PET-MAD (36 atoms): 250 s on 8 vCPUs (AMD EPYC).", "r²SCAN+rVV10 single points in our DFT code, with a search for lower electronic states (36 atoms): 34 s on 8 vCPUs (AMD EPYC).", "r²SCAN+rVV10 relaxations and elastic bands of the clean wall in the defect's cell, in our DFT code, with starts or steps proposed by the learned potential PET-MAD (216 atoms): 1,580 s on 16 vCPUs (AMD EPYC).", "r²SCAN+rVV10 relaxations of the defect with the wall at one place, in our DFT code, with starts or steps proposed by the learned potential PET-MAD, 6 runs (216 atoms): 102 to 400 s each on 16 vCPUs (AMD EPYC, Intel Xeon).", "r²SCAN+rVV10 relaxations in our DFT code, where the defect's forms at the wall's places differed, from each other's: 16 s on 16 vCPUs (Intel Xeon).", "r²SCAN+rVV10 elastic bands of one step of the wall, in our DFT code, with starts or steps proposed by the learned potential PET-MAD, 3 runs (216 atoms): 565 to 4,200 s each on 16 vCPUs (AMD EPYC, Intel Xeon).", "r²SCAN+rVV10 single points in our DFT code, with a search for lower electronic states, 2 runs (216 atoms): 282 to 451 s each on 16 vCPUs (AMD EPYC).", "r²SCAN relaxation of the unit cell in our DFT code, with starts or steps proposed by the learned potential PET-MAD, and its Berry phases, 2 runs (4 atoms): 22 to 35 s each on 8 vCPUs (AMD EPYC).", "r²SCAN single points in our DFT code, with a search for lower electronic states, 2 runs (216 atoms): 124 to 1,223 s each on 16 vCPUs (AMD EPYC, Intel Xeon).", "PBEsol relaxation of the unit cell in our DFT code, with starts or steps proposed by the learned potential PET-MAD, and its Berry phases, 2 runs (4 atoms): 20 to 24 s each on 8 vCPUs (AMD EPYC).", "PBEsol single points in our DFT code, with a search for lower electronic states, 2 runs (216 atoms): 152 to 470 s each on 16 vCPUs (AMD EPYC, Intel Xeon).", "LDA relaxation of the unit cell in our DFT code, with starts or steps proposed by the learned potential PET-MAD, and its Berry phases, 2 runs (4 atoms): 17 to 24 s each on 8 vCPUs (AMD EPYC).", "LDA single points in our DFT code, with a search for lower electronic states, 2 runs (216 atoms): 189 to 782 s each on 16 vCPUs (Intel Xeon).", "HSE06 relaxation of the unit cell in our DFT code, with starts or steps proposed by the learned potential PET-MAD, 2 runs (4 atoms): 19 to 27 s each on 8 vCPUs (AMD EPYC).", "HSE06 single points in our DFT code, with a search for lower electronic states, 2 runs (216 atoms): 5,883 to 7,140 s each on 16 vCPUs (Intel Xeon, Intel Xeon 6975P-C)."]}